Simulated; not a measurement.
{"formula": "Cd2Sn2Sb3P", "space_group": "C2", "property": "piezoelectric response", "method": {"name": "r²SCAN+rVV10, from the Berry phases and stresses of strained cells, the Born charges and the vibrations at Γ, at 0 K, with the response to a field in r²SCAN", "program": "dft", "known_error": "In our tests of r²SCAN on three crystals like wurtzite, d₃₃ was 2 to 20% from the measured one, and a soft crystal's coefficients, or those whose electrons' and atoms' parts largely cancel, can be much further off."}, "notes": ["The values leave out spin–orbit coupling."], "caution": "Some of these results are doubtful; see the notes after them.", "values": {"largest_longitudinal_e_C_per_m2": null, "largest_longitudinal_d_pC_per_N": null, "largest_shear_d_pC_per_N": null, "size_of_hydrostatic_d_pC_per_N": null, "largest_longitudinal_g_mV_m_per_N": null, "largest_thickness_coupling_k2_percent": null, "largest_shear_thickness_coupling_k2_percent": null, "largest_clamped_film_e31f_C_per_m2": null, "largest_harvesting_figure_GPa": null, "e_C_per_m2": null, "d_pC_per_N": null}, "structure": {"cell": {"a": 13.976, "b": 6.402, "c": 6.34, "beta": 116.14}, "sites": [["Cd", "4c", 0.1145, 0, 0.841], ["Sn", "4c", 0.121, 0.4638, 0.3845], ["Sb", "2a", 0, 0.7268, 0], ["Sb", "4c", 0.2497, 0.7253, 0.758], ["P", "2b", 0, 0.2407, 0.5]], "relaxed_in": "r²SCAN+rVV10", "starting_structure": "a calculated one from the Open Quantum Materials Database"}, "ground_state": {"method": "r²SCAN+rVV10", "program": "dft", "energy_above_hull_meV_per_atom": 17, "magnetic_order": "none"}, "notes_on_the_results": {"notes": ["No reliable coefficients were found. A strained cell's Berry phase couldn't be found, as happens where a gap nearly closes.", "Its numbers would have been too unsure to count in any case. In r²SCAN+rVV10 the gap is only 0.08 eV, under our limit of 0.1 eV, below which the response to a field may not be converged.", "The remaining notes are on the crystal's structure and ground state.", "In r²SCAN+rVV10, a gap as narrow as this crystal's is often half the real one, or less."]}, "run_times": {"this_property": ["r²SCAN+rVV10 finite-difference Γ-point phonons with their ground state (8 atoms, 147 k-points): 2.6 min on 16 vCPUs (AMD EPYC).", "r²SCAN DFPT permittivity and Born charges with their ground state (8 atoms, 147 k-points, 245-point k-mesh for the density and further k-points of its own for the field's response): 4.5 min on 16 vCPUs (AMD EPYC).", "r²SCAN+rVV10 single point with Berry-phase polarisation, 3 runs (8 atoms, 7×7×7 k-mesh): 74 to 99 s each on 16 vCPUs (AMD EPYC), summing to 4.2 min.", "r²SCAN+rVV10 single point with Berry-phase polarisation, stopped by an error, 2 runs (8 atoms, 7×7×7 k-mesh): 1.8 to 2.8 min each on 16 vCPUs (AMD EPYC).", "Together these used 4.2 vCPU-hours."]}}